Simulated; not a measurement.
{"formula": "Li2VO2(PO4)", "space_group": "Pna2_1", "property": "lattice thermal conductivity", "of": {"temperature_K": 300}, "method": {"name": "the phonons' Boltzmann equation with three-phonon, four-phonon and isotope scattering, and wave-like tunnelling between branches, on forces from r²SCAN", "program": "The DFT code, and phono3py 4.13, with our own scripts for the force constants, the four-phonon rates and the isotopes' scattering", "known_error": "In our test of r²SCAN near 300 K on 44 crystals that are bonded in three dimensions, it lay typically 13% above single crystals' measured values and 50% above polycrystals', and one in ten was off by a factor of 2. Our first tests had four-phonon rates from the quartic constants alone. With this record's method, on r²SCAN's or r²SCAN+rVV10's forces from the DFT code, 68 crystals' conductivities near 300 K lay a median of 12% above their measured values, and missed them by a factor of 1.3 on average. Most of those have no molecular ion."}, "notes": ["The crystal is taken as perfectly ordered, and any mixing of its elements on one kind of site, as in a solid solution, would usually lower the conductivity, and greatly if their masses differ widely.", "The conductivity is a mean over directions, for the perfect lattice as it is at 0 K, whether or not that survives to this temperature.", "The force constants were fitted to the forces in 70 randomly displaced supercells, with Born charges found by perturbation theory with r²SCAN.", "The strongest bonds set the cubic forces' share, which says little of a loosely held atom.", "The carriers' medians are weighted by the heat that each mode carries, and that of the free path needn't be the product of the other two. These medians follow whichever modes still carry the heat, so more scattering can raise them.", "Branches are counted from the lowest at each wavevector.", "The phonons' mesh has 105 wavevectors, and a listed mode's share of the heat is that of all its equivalent wavevectors together. The modes nearest Γ also stand for the longer waves that the mesh misses, so their shares, and those of the lowest frequencies, depend on the mesh.", "Tunnelling between branches is in the conductivity, and is left out of the shares of the heat and of the medians.", "An element's sites are numbered in the order in which the structure lists them.", "Wavevectors q are in the reciprocal axes of the conventional cell.", "The remaining notes are on the crystal's structure and ground state.", "In a chromate or an alkali metal's vanadate, the gap in r²SCAN can be too wide, as four were by 15 to 23% in our tests."], "values": {"conductivity_W_per_m_K": 2.4, "conductivity_by_axis_W_per_m_K": {"a": 1.5, "b": 3.0, "c": 2.8}, "isotopically_pure_conductivity_W_per_m_K": 2.4, "conductivity_in_100_nm_grains_W_per_m_K": 2.1, "conductivity_by_axis_within_one_100_nm_grain_W_per_m_K": {"a": 1.4, "b": 2.6, "c": 2.4}, "frequency_below_which_heat_is_carried_in_100_nm_grains_cm-1": {"50%": 78, "90%": 200}, "percent_of_heat_by_the_lowest_three_branches_in_100_nm_grains": 61, "lattice_thermal_diffusivity_mm2_per_s": 0.88, "isochoric_heat_capacity_MJ_per_m3_K": 2.76, "heat_carriers": {"median_free_path_nm": null, "median_speed_km_per_s": 3.2, "median_lifetime_ps": null, "percent_of_heat_capacity_that_carries_half_the_heat": null}, "frequency_below_which_heat_is_carried_cm-1": {"50%": 70, "90%": 162}, "percent_of_heat_by_frequency_cm-1": {"0 to 50": 20, "50 to 100": 55, "100 to 150": 14, "150 to 200": 3, "200 to 250": 2, "250 to 300": 1, "300 to 350": 1, "over 350": 4}, "percent_of_heat_by_branch": {"1": 21, "2": 27, "3": 18, "4": 4, "5": 7, "6": 2, "7 to 120": 21}, "modes_that_carry_the_most_heat": [{"branch": 3, "at": "q = (0, 0, 1/5)", "equivalent_wavevectors": 2, "frequency_cm-1": 53, "speed_km_per_s": 6.3, "lifetime_ps": null, "percent_of_heat": null}, {"branch": 3, "at": "q = (0, 1/7, 0)", "equivalent_wavevectors": 2, "frequency_cm-1": 70, "speed_km_per_s": 6.3, "lifetime_ps": null, "percent_of_heat": null}, {"branch": 2, "at": "q = (0, 1/7, 1/5)", "equivalent_wavevectors": 4, "frequency_cm-1": 55, "speed_km_per_s": 4.0, "lifetime_ps": null, "percent_of_heat": null}, {"branch": 2, "at": "q = (1/3, 1/7, 1/5)", "equivalent_wavevectors": 8, "frequency_cm-1": 68, "speed_km_per_s": 3.6, "lifetime_ps": null, "percent_of_heat": null}, {"branch": 1, "at": "q = (0, 0, 1/5)", "equivalent_wavevectors": 2, "frequency_cm-1": 30, "speed_km_per_s": 3.7, "lifetime_ps": null, "percent_of_heat": null}, {"branch": 2, "at": "q = (1/3, 0, 0)", "equivalent_wavevectors": 2, "frequency_cm-1": 39, "speed_km_per_s": 3.2, "lifetime_ps": null, "percent_of_heat": null}, {"branch": 3, "at": "q = (0, 1/7, 1/5)", "equivalent_wavevectors": 4, "frequency_cm-1": 82, "speed_km_per_s": 5.3, "lifetime_ps": null, "percent_of_heat": null}, {"branch": 1, "at": "q = (0, 1/7, 1/5)", "equivalent_wavevectors": 4, "frequency_cm-1": 44, "speed_km_per_s": 3.4, "lifetime_ps": null, "percent_of_heat": null}], "heat_capacity_weighted_anharmonic_linewidth_percent_of_frequency": 3.3, "cubic_forces_at_classical_thermal_displacements_percent_of_harmonic": 14, "four_phonon_percent_of_heat_carrying_phonons_scattering": 7, "tunnelling_percent_of_conductivity": 22}, "structure": {"cell": {"a": 10.295, "b": 4.63, "c": 8.52}, "sites": [["Li", "4a", 0.0885, 0.0262, 0], ["Li", "4a", 0.1317, 0.5343, 0.2976], ["V", "4a", 0.1094, 0.481, 0.6792], ["P", "4a", 0.2181, 0.0827, 0.4809], ["O", "4a", 0.0121, 0.2992, 0.1501], ["O", "4a", 0.0489, 0.2564, 0.8064], ["O", "4a", 0.0817, 0.232, 0.4894], ["O", "4a", 0.2125, 0.7361, 0.1182], ["O", "4a", 0.215, 0.757, 0.49], ["O", "4a", 0.221, 0.6876, 0.8236]], "relaxed_in": "r²SCAN", "starting_structure": "a calculated one from the Materials Project"}, "ground_state": {"method": "r²SCAN", "program": "dft", "energy_above_hull_meV_per_atom": 4, "magnetic_order": "none"}, "notes_on_the_results": {"notes": ["The isotopes' scattering is by Tamura's formula, with each atom's density of modes from our own sum over 8,333 wavevectors, in place of phono3py's widths.", "The four-phonon rates are our own sum of the golden rule. Beside the quartic constants, their amplitude has the cubic ones in second order, which cancel much of the quartic term where stiff bonds swing.", "Resonances, which the three-phonon rates already count, are subtracted from the four-phonon ones, and a rate that then falls below zero is set to zero.", "The mean conductivity may not be converged, since in the relaxation-time approximation it changes by 15% between a coarser mesh of phonons and this one.", "The conductivity along a may not be converged, since the mesh of phonons has no more wavevectors along a than the coarser one that checks it.", "The value along c is rough, since in the relaxation-time approximation it changes by 30% between a coarser mesh of phonons and this one.", "In a piezoelectric crystal single modes' lifetimes are sensitive to the dynamical quadrupoles, which are left out. So the listed modes have no lifetimes or shares of the heat, and only the speed is given for the carriers.", "The conductivity would be 7% higher without four-phonon scattering, and unchanged in the relaxation-time approximation.", "Our own correction for the longest sound waves, which phono3py's mesh samples poorly, gives 15% of the conductivity.", "The grains' walls are taken to scatter every phonon. The conductivity in grains includes 0.54 W/(m K) of tunnelling, which was calculated again with the walls' scattering added to the modes' widths. The values by axis within one grain include tunnelling.", "Tunnelling isn't calculated again for the mean values without four-phonon scattering and with one isotope of each element, but is held at 0.54 W/(m K).", "By the fitted force constants, the lowest optical mode at Γ is 77 cm⁻¹, with 58% of its kinetic energy on O (25% on O6 and 17% on O4), 21% on P and 15% on V; and the lowest mode of the waves that double the cell, at q = (1/2, 0, 0), is 50 cm⁻¹, with 49% of its kinetic energy on O (10% on O6), 29% on V and 16% on P. A mode can be low because its atoms are heavy, so these shares needn't show which atom is held most loosely.", "A separate calculation of its harmonic spectrum, by frozen waves, found no imaginary mode at its own wavevectors."]}, "run_times": {"this_property": ["Drawing of randomly displaced supercells: 5 s on 4 vCPUs (AMD EPYC).", "r²SCAN single point, 74 runs: from 7 s (120 atoms, 3 k-points) to 35 s (200 atoms, 4 k-points) on 16 vCPUs, summing to 22 min.", "r²SCAN DFPT permittivity and Born charges with their ground state (40 atoms, 45 k-points, further k-points of its own for the field's response): 27 s on 16 vCPUs (AMD EPYC).", "phono3py and our own script, phonon Boltzmann transport with three-phonon scattering and randomly sampled four-phonon processes, after a fit of force constants to given forces (40 atoms, 105 three-phonon q-points): 28 min on 16 vCPUs (AMD EPYC).", "Together these used 13 vCPU-hours."]}}